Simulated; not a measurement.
{"formula": "VMoF6", "space_group": "R-3", "property": "lattice thermal conductivity", "of": {"temperature_K": 600}, "method": {"name": "the phonons' Boltzmann equation with three-phonon, four-phonon and isotope scattering but none by spins, and wave-like tunnelling between branches, on forces from r²SCAN+U", "program": "The DFT code, phono3py 4.13 and FourPhonon 1.3, with our own scripts for the force constants", "known_error": "In our test of r²SCAN near 300 K on 7 crystals with such strongly damped phonons, it was typically a factor of 1.4 from the measured value, and mostly too low. None of those was a metal or a magnet, or held hydrogen."}, "notes": ["The crystal is taken as perfectly ordered, and any mixing of its elements on one kind of site, as in a solid solution, would usually lower the conductivity, and greatly if their masses differ widely.", "The conductivity is a mean over directions, for the perfect lattice as it is at 0 K, whether or not that survives to this temperature.", "The force constants were fitted to the forces in 170 randomly displaced supercells, with Born charges found by perturbation theory with PBEsol+U, on the crystal as relaxed in that, with a U of 4.38 eV on Mo and 2.4 eV on V.", "The forces are those of the ferromagnetic state that was calculated, at 0 K. Heat that the spins carry is left out, and so is their scattering of phonons. That scattering would lower the lattice's part, above all where the spins are disordered. In our test at 300 K, MnF₂, MnO and MnTe, and NiO and Fe₂O₃ with a U, came out at 0.7 to 1.4 times their measured conductivities, but Cr₂O₃ at 3.4 times.", "The strongest bonds set the cubic forces' share, which says little of a loosely held atom.", "The carriers' medians are weighted by the heat that each mode carries, and that of the free path needn't be the product of the other two. These medians follow whichever modes still carry the heat, so more scattering can raise them.", "Branches are counted from the lowest at each wavevector.", "The phonons' mesh has 1,089 wavevectors, and a listed mode's share of the heat is that of all its equivalent wavevectors together. The modes nearest Γ also stand for the longer waves that the mesh misses, so their shares, and those of the lowest frequencies, depend on the mesh. The four-phonon rates are sampled at random, so the lifetime and share of a mode that is scattered mostly that way can be far off.", "Tunnelling between branches is in the conductivity, and is left out of the shares of the heat and of the medians.", "The heat capacity and the diffusivity too are the vibrations' alone.", "Wavevectors q are in the reciprocal axes of the conventional cell.", "The remaining notes are on the crystal's structure and ground state.", "The gap in r²SCAN+U may be too narrow, but a U on Mo or W can also open a gap in a crystal that is really a metal.", "r²SCAN+U can choose the wrong magnetic order, or give one to a crystal that really has none."], "caution": "Some of these results are doubtful; see the notes after them.", "structure": {"cell": {"a": 5.121, "c": 13.947}, "sites": [["V", "3a", 0, 0, 0], ["Mo", "3b", 0, 0, 0.5], ["F", "18f", 0.0134, 0.3718, 0.748]], "relaxed_in": "r²SCAN+U (U = 1 eV on V and 2.7 eV on Mo)", "starting_structure": "a guess, made by putting other elements into another crystal's structure, and relaxing or resizing it with learned potentials"}, "values": {"conductivity_W_per_m_K": 4.7, "conductivity_by_axis_W_per_m_K": {"a": 4.1, "b": 4.1, "c": 5.8}, "isotopically_pure_conductivity_W_per_m_K": 4.7, "conductivity_in_100_nm_grains_W_per_m_K": 3.9, "conductivity_by_axis_within_one_100_nm_grain_W_per_m_K": {"a": 3.5, "b": 3.5, "c": 4.8}, "frequency_below_which_heat_is_carried_in_100_nm_grains_cm-1": {"50%": 73, "90%": 270}, "percent_of_heat_by_the_lowest_three_branches_in_100_nm_grains": 80, "lattice_thermal_diffusivity_mm2_per_s": 1.6, "isochoric_heat_capacity_MJ_per_m3_K": 2.98, "heat_carriers": {"median_free_path_nm": 12, "median_speed_km_per_s": 3.5, "median_lifetime_ps": 3.4, "percent_of_heat_capacity_that_carries_half_the_heat": 1.8}, "frequency_below_which_heat_is_carried_cm-1": {"50%": 66, "90%": 207}, "percent_of_heat_by_frequency_cm-1": {"0 to 50": 37, "50 to 100": 40, "100 to 150": 8, "150 to 200": 4, "200 to 250": 2, "250 to 300": 2, "300 to 350": 1, "350 to 400": 2, "over 400": 3}, "percent_of_heat_by_branch": {"1": 37, "2": 32, "3": 15, "4": 1, "5": 1, "6": 1, "7 to 24": 14}, "modes_that_carry_the_most_heat": [{"branch": 1, "at": "q = (1/11, 0, 0)", "equivalent_wavevectors": 6, "frequency_cm-1": 17, "speed_km_per_s": 4.1, "lifetime_ps": 34, "percent_of_heat": 4.9}, {"branch": 2, "at": "q = (1/11, 0, 0)", "equivalent_wavevectors": 6, "frequency_cm-1": 20, "speed_km_per_s": 4.5, "lifetime_ps": 25, "percent_of_heat": 4.4}, {"branch": 2, "at": "q = (0, 1/11, 1/3)", "equivalent_wavevectors": 6, "frequency_cm-1": 26, "speed_km_per_s": 3.9, "lifetime_ps": 20, "percent_of_heat": 2.7}, {"branch": 3, "at": "q = (1/11, 0, 0)", "equivalent_wavevectors": 6, "frequency_cm-1": 31, "speed_km_per_s": 5.3, "lifetime_ps": 9.7, "percent_of_heat": 2.4}, {"branch": 1, "at": "q = (0, 1/11, 1/3)", "equivalent_wavevectors": 6, "frequency_cm-1": 22, "speed_km_per_s": 2.9, "lifetime_ps": 22, "percent_of_heat": 1.7}, {"branch": 2, "at": "q = (1/11, 1/11, 1/3)", "equivalent_wavevectors": 6, "frequency_cm-1": 35, "speed_km_per_s": 4.0, "lifetime_ps": 9.6, "percent_of_heat": 1.1}, {"branch": 2, "at": "q = (2/11, −1/11, 1/3)", "equivalent_wavevectors": 6, "frequency_cm-1": 42, "speed_km_per_s": 4.6, "lifetime_ps": 7.1, "percent_of_heat": 1.0}, {"branch": 3, "at": "q = (1/11, 0, 1/3)", "equivalent_wavevectors": 6, "frequency_cm-1": 49, "speed_km_per_s": 4.8, "lifetime_ps": 4.9, "percent_of_heat": 1.0}], "heat_capacity_weighted_anharmonic_linewidth_percent_of_frequency": 5.5, "cubic_forces_at_classical_thermal_displacements_percent_of_harmonic": 27, "four_phonon_percent_of_heat_carrying_phonons_scattering": 18, "tunnelling_percent_of_conductivity": 12}, "ground_state": {"method": "r²SCAN+U", "program": "dft", "energy_above_hull_meV_per_atom": 0, "magnetic_order": "ferromagnetic"}, "notes_on_the_results": {"notes": ["The conductivity would be 20% higher without four-phonon scattering, and 1% lower in the relaxation-time approximation.", "Our own correction for the longest sound waves, which phono3py's mesh samples poorly, gives 8% of the conductivity.", "The grains' walls are taken to scatter every phonon. The conductivity in grains includes 0.58 W/(m K) of tunnelling, which was calculated again with the walls' scattering added to the modes' widths. The values by axis within one grain include tunnelling.", "Tunnelling isn't calculated again for the mean values without four-phonon scattering and with one isotope of each element, but is held at 0.58 W/(m K).", "By the fitted force constants, the lowest optical mode at Γ is 131 cm⁻¹, with 100% of its kinetic energy on F; and the lowest mode of the waves that double the cell, at q = (0, 1/2, 1), is 72 cm⁻¹, with 44% of its kinetic energy on Mo, 35% on F and 21% on V. A mode can be low because its atoms are heavy, so these shares needn't show which atom is held most loosely.", "At 600 K its phonons are strongly damped. Heat then also shifts their frequencies, which is left out, and can change the value by a third or more.", "A separate calculation of its harmonic spectrum, by frozen waves, found no imaginary mode at its own wavevectors."]}, "run_times": {"this_property": ["Drawing of randomly displaced supercells: 1 s on 4 vCPUs (AMD EPYC).", "r²SCAN+U single point, 158 runs (spin-polarised): from 18 s (24 atoms, 24 k-points) to 2.0 min (40 atoms, 16 k-points) on 16 vCPUs, summing to 92 min.", "r²SCAN+U single point, 16 runs (24 atoms, 18 k-points, spin-polarised): 44 s to 1.8 min each on 4 vCPUs (AMD EPYC), summing to 15 min.", "PBEsol+U single point, 5 runs (8 atoms, spin-polarised): from 6 s (4×4×4 k-mesh, light settings) to 13 s (7×7×7 k-mesh) on 4 vCPUs (AMD EPYC), summing to 42 s.", "PBEsol+U search for the lowest filling of the orbitals, 2 runs (8 atoms, 3×3×3 k-mesh, spin-polarised, light settings): 3 to 12 s each on 4 vCPUs (AMD EPYC).", "PBEsol+U relaxation (8 atoms, 98 k-points, spin-polarised, 7 steps): 16 s on 4 vCPUs (AMD EPYC).", "PBEsol+U single point with band energies, 3 runs (8 atoms, 7×7×7 k-mesh, spin-polarised): from 11 s (bands at 22 k-points) to 17 s (bands at 93 k-points) on 4 vCPUs (AMD EPYC), summing to 44 s.", "PBEsol+U DFPT permittivity and Born charges with their ground state (8 atoms, 162 k-points, 648-point k-mesh for the field's response in a reduced basis, 1,944-point k-mesh for the sum of the electric susceptibility, spin-polarised): 2.3 min on 16 vCPUs (AMD EPYC).", "phono3py and FourPhonon, phonon Boltzmann transport with three-phonon scattering and randomly sampled four-phonon processes, after a fit of force constants to given forces (8 atoms, 1,089 three-phonon q-points): 3.2 min on 16 vCPUs (AMD EPYC).", "Together these used 27 vCPU-hours."]}}